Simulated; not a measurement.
{"film": "amorphous In–Ga oxide (In:Ga = 2:1)", "defect": "one added H", "method": "Plane-wave PAW DFT in VASP 6.6.1, with the potentials In_d, Ga_d_GW, Zn, O and H, at 450 eV, in a periodic amorphous cell of about 72 metal atoms, made self-consistent at the one k-point (¼, ¼, ¼). Each run begins with a rough one in PBEsol, which in a charged cell gives a BRMIX warning, as it starts from neutral atoms. Every run is a single point at a structure that r²SCAN relaxed in our DFT code, in a cell that a learned potential had quenched. A defect's structure is a minimum from a search about one site. It needn't be the lowest there, nor its charge the stable one. The cell has one defect for about 100 O, and a uniform background cancels any charge. Its O are matched to the perfect film's by the least movement, which also names any vacant site, and a distance from the defect is from the nearest of that site and its H. r²SCAN and LAK are meta-GGAs, and HSE06 is a screened hybrid. A quadrupole coupling, as NMR sees it, is C_Q = eQV_zz/h, where V_zz is the largest principal value in size of the electric field gradient at the nucleus, with the atoms at rest and no spin. η is that tensor's asymmetry, from 0 to 1, and near 1 the sign of C_Q means little. Q is 2.85783 for ²H, −25.58 for ¹⁷O, 772 for ¹¹⁵In, 107 for ⁷¹Ga and 122 for ⁶⁷Zn, in mb (Pyykkö, Mol. Phys. 116, 1328, 2018), the last good to 8%. The cores are frozen, so their polarisation is left out. The atoms described are any H, any hydroxyl's O, the nearest metal to any H on metal and, where electrons are trapped, the nearby metal or pair of metals whose spheres gain most s electrons in r²SCAN. Beside an H, those must also match the metals that hold the electrons in our DFT code. If that leaves no O or no metal, the most changed one is added, which is that within 4 Å whose 1s level the defect moves most, up or down. In, Ga and Zn count as bonded to O within 2.65, 2.35 and 2.5 Å, and to H within 2.45, 2.2 and 2.25, and H to O within 1.3.", "film's_making": "The film is modelled by 8 cubic, periodic and stoichiometric cells of 180 atoms, with no surface and no hydrogen of their own. A learned potential cooled each from a melt, at 10 K/ps from 1,900 to 700 K, at no pressure. r²SCAN relaxed the cells to zero pressure, though a cube keeps a shear stress of about 1 GPa, and aged them: it put a vacancy (neutral, and +2) or a proton at each O, or a hydride beside each metal atom, relaxed, undid that and relaxed again, and kept any form that was over 0.04 eV lower with no O–O or metal–metal bond. A wider search can still find lower ones. A sputtered or ALD film isn't made so, and its structure may differ.", "known_errors": "Against PySCF's r²SCAN with all electrons in 11 small molecules, the gradients at In, Ga and Zn were on average 10 to 12% too small with the usual potentials, and 2 to 4% with semicore ones, which free the next s and p shells. With either they were about 4% too small at O, and 3% too large at H. In four cells of amorphous InGaZnO₄, semicore potentials raised In's by 10%, Ga's by 9% and Zn's by 4%. No value here is corrected for that. In five defects' cells with the usual potentials, a cutoff of 600 eV or four k-points moved an element's in r²SCAN by under 1% on average. No larger cell was tried, and no second code has repeated a film.", "lab_check": "Against seven measured couplings of Zn, Ga and O in crystalline oxides and hydroxides, r²SCAN's median miss was 20%, which misses our bar of 15%, LAK's 20% and HSE06's 18%. r²SCAN's were 20 to 26% too small at three Ga, 43% at the one Zn, and up to 17% too large at three O. With semicore potentials, which we tried afterwards, its median miss was 18%. We found none at In or H, or in a film.", "series": "Quadrupole couplings: added H atoms in amorphous In–Ga oxide (In:Ga = 2:1)", "cell": {"name": "cell 3, site 81", "atoms_with_no_defect": "In48 Ga24 O108", "side_Å": 13.19, "film's_density_g/cm³": 6.44}, "charge": "+1", "hydrogen_is": "a hydroxyl", "atoms_within_4_Å_of_the_defect_or_described_below,_by_their_numbers_in_this_cell,_xyz_in_Å": "H 180: 0.00 0.00 0.00; O 171: 0.91 0.17 0.29; O 89: 0.33 -0.59 -2.20; O 130: -1.55 1.11 1.31; In 7: 1.92 -1.20 -0.81; In 43: 0.35 1.90 1.47; O 134: -0.45 2.42 -0.72; O 81: -0.50 -2.68 0.29; O 103: 0.09 -0.75 2.64; In 0: 0.35 1.43 -2.58; Ga 54: 0.40 -2.40 1.90; Ga 69: -1.71 -0.20 2.62; Ga 58: -2.32 -2.45 0.18; In 31: -2.56 2.29 -0.24; O 179: -2.88 -1.28 1.52; Ga 64: -1.06 -1.48 -3.11; O 87: -2.41 -2.22 -1.65; O 88: 2.24 -2.45 1.59; O 158: 2.40 2.42 1.41; O 102: 3.81 0.05 0.65; O 109: 3.42 -0.27 -1.90; O 178: -3.82 0.54 -0.76; O 120: 2.01 -3.19 -1.31", "nuclei": [{"nucleus": "²H of atom 180", "is": "a hydroxyl's H", "neighbours_(and_how_many_O_each_metal_has)": "nearest O at 0.969 and 2.30 Å; its O has In at 2.03 Å (4 O), In at 2.17 Å (6 O)", "C_Q_MHz": {"r²SCAN": 0.285, "LAK": 0.285, "HSE06": 0.288}, "η": {"r²SCAN": 0.1, "LAK": 0.1, "HSE06": 0.1}}, {"nucleus": "¹⁷O of atom 171", "is": "a hydroxyl's O", "neighbours_(and_how_many_O_each_metal_has)": "In at 2.03 Å (4 O), In at 2.17 Å (6 O); H at 0.969 Å", "from_the_defect_Å": 0.97, "in_the_perfect_film": "Ga at 1.89 Å (4 O), In at 2.11 Å (5 O), In at 2.21 Å (6 O), In at 2.41 Å (6 O)", "moved_from_there_Å": 1.04, "in_the_perfect_film_in_r²SCAN": {"C_Q_MHz": 2.89, "η": 0.4}, "C_Q_MHz": {"r²SCAN": 7.89, "LAK": 7.7, "HSE06": 8.06}, "η": {"r²SCAN": 0.61, "LAK": 0.74, "HSE06": 0.57}}, {"nucleus": "¹¹⁵In of atom 43", "is": "the most changed metal within 4 Å", "neighbours": "O at 2.06, 2.11, 2.17, 2.18, 2.36 and 2.39 Å; nearest metal Ga at 3.16 Å", "from_the_defect_Å": 2.43, "in_the_perfect_film": "O at 2.09, 2.17, 2.21, 2.24, 2.36 and 2.52 Å; nearest metal Ga at 3.18 Å", "moved_from_there_Å": 0.3, "in_the_perfect_film_in_r²SCAN": {"C_Q_MHz": 336, "η": 0.59}, "C_Q_MHz": {"r²SCAN": 292, "LAK": 289, "HSE06": -309}, "η": {"r²SCAN": 1.0, "LAK": 1.0, "HSE06": 0.98}}], "other_atoms_within_4_Å": {"columns": "the atom (and its neighbours), its distance from the defect in Å, C_Q in MHz in the perfect film in r²SCAN, the same here in r²SCAN, LAK and HSE06, and η here in r²SCAN", "rows": ["O 89 (In2Ga) 2.30 5.30 5.86 5.43 6.15 0.38", "O 130 (In2Ga) 2.32 5.06 5.12 4.74 5.37 0.16", "In 7 (4 O, was 5 O) 2.41 -338 295 292 -309 0.99", "O 134 (In3Ga) 2.57 -1.40 1.45 -1.42 1.46 0.87", "O 81 (InGa2, was In2Ga2) 2.75 3.41 4.73 4.41 4.93 0.48", "O 103 (InGa2) 2.75 3.06 5.84 5.57 5.97 0.35", "In 0 (5 O, was 6 O) 2.97 313 -345 -341 -366 1.00", "Ga 54 (4 O) 3.08 -10.0 7.3 7.3 7.5 0.74", "Ga 69 (5 O) 3.13 -16.5 -17.9 -18.1 -18.5 0.81", "Ga 58 (4 O) 3.38 17.8 15.4 15.3 16.0 0.54", "In 31 (6 O) 3.44 136 147 145 154 0.28", "O 179 (Ga3) 3.50 6.92 7.02 6.61 7.21 0.39", "Ga 64 (6 O) 3.61 -13.0 9.1 9.3 9.3 0.83", "O 87 (Ga3) 3.67 4.96 4.92 4.65 5.09 0.12", "O 88 (In2Ga) 3.68 3.76 3.27 3.00 3.46 0.57", "O 158 (In2Ga) 3.69 -4.41 4.75 4.42 4.98 0.94", "O 102 (InGa2) 3.87 4.62 3.07 2.90 3.17 0.89", "O 109 (InGa2) 3.92 3.03 4.34 3.95 4.62 0.31", "O 178 (In2Ga) 3.93 3.57 3.29 3.10 3.37 0.46", "O 120 (In4) 4.00 2.60 3.41 3.23 3.53 0.58"]}, "run_times": ["r²SCAN ground state, with core levels and field gradients, in VASP, 2 runs (180 to 181 atoms): 665 to 1,109 s each on 16 vCPUs (AMD EPYC).", "LAK ground state, with core levels and field gradients, in VASP (181 atoms): 829 s on 16 vCPUs (AMD EPYC).", "HSE06 ground state, with core levels and field gradients, in VASP (181 atoms): 3,656 s on 16 vCPUs (AMD EPYC)."]}